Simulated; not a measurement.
{"formula": "C14H12N2O2", "space_group": "Pc", "property": "Bader charges", "method": {"name": "r²SCAN+rVV10, with Bader's analysis of the density", "program": "our DFT code", "known_error": "In our tests on over 100 crystals, our DFT code's and VASP's mean charges of an element differed by 0.01 e in the median, and by about 0.3 e at most, in perchlorates, where our DFT code's match a calculation with all the electrons."}, "notes": ["Sites are numbered by element in the order of the structure's list, and are given only where an element's atoms differ by 0.05 e or more.", "A Bader charge is not an oxidation state: in a salt it's usually smaller, and in an alloy it also counts how the atoms share the space.", "Our own script averages the atoms' charges, and gives any maximum of the density on a bond between two like atoms of a non-metal or metalloid to those atoms.", "The remaining notes are on the crystal's structure and ground state.", "In a crystal of molecules, the gap in r²SCAN+rVV10 was typically 35 to 45% narrower than by G₀W₀ in our tests."], "values": {"mean_charges_e": {"C": 0.26, "H": 0.11, "O": -1.21, "N": -1.31}, "charges_of_unlike_sites_e": {"C1": 0.0, "C2": -0.04, "C3": 0.67, "C4": -0.02, "C5": 1.0, "C6": -0.04, "C7": -0.04, "C8": 0.57, "C9": 0.99, "C10": -0.01, "C11": -0.05, "C12": 0.63, "C13": 0.02, "C14": -0.03, "H1": 0.05, "H2": 0.06, "H3": 0.1, "H4": 0.12, "H5": 0.08, "H6": 0.09, "H7": 0.06, "H8": 0.07, "H9": 0.08, "H10": 0.01, "H11": 0.63, "H12": 0.01}, "mean_basin_volumes_Å3": {"C": 9.5, "H": 6.1, "O": 18.0, "N": 15.2}}, "structure": {"cell": {"a": 7.354, "b": 3.858, "c": 20.517, "beta": 105.45}, "sites": [["C", "2a", 0, 0.0834, 0], ["C", "2a", 0.0406, 0.0217, 0.4403], ["C", "2a", 0.1373, 0.2799, 0.0486], ["C", "2a", 0.2099, 0.357, 0.7138], ["C", "2a", 0.2424, 0.4299, 0.6512], ["C", "2a", 0.3498, 0.1902, 0.7624], ["C", "2a", 0.5151, 0.0964, 0.7462], ["C", "2a", 0.5314, 0.1687, 0.6816], ["C", "2a", 0.5203, 0.3293, 0.4753], ["C", "2a", 0.6971, 0.2108, 0.4634], ["C", "2a", 0.7446, 0.3093, 0.4043], ["C", "2a", 0.8246, 0.009, 0.512], ["C", "2a", 0.9142, 0.2169, 0.3915], ["C", "2a", 0.9658, 0.3303, 0.3288], ["H", "2a", 0.1043, 0.4548, 0.3422], ["H", "2a", 0.0782, 0.438, 0.7232], ["H", "2a", 0.1751, -0.0562, 0.4326], ["H", "2a", 0.2714, 0.3356, 0.0376], ["H", "2a", 0.332, 0.1354, 0.8122], ["H", "2a", 0.4917, 0.2433, 0.5229], ["H", "2a", 0.6274, 0.0361, 0.2824], ["H", "2a", 0.6556, 0.0896, 0.6661], ["H", "2a", 0.6436, 0.5298, 0.8688], ["H", "2a", 0.975, 0.1098, 0.2962], ["H", "2a", 0.8966, 0.2294, 0.095], ["H", "2a", 0.8619, 0.4885, 0.7993], ["O", "2a", 0.4088, 0.4805, 0.9363], ["O", "2a", 0.7826, 0.0906, 0.0682], ["N", "2a", 0.1034, 0.3848, 0.1042], ["N", "2a", 0.3991, 0.3328, 0.6349]], "relaxed_in": "r²SCAN+rVV10", "starting_structure": "a measured one from the Crystallography Open Database"}, "ground_state": {"method": "r²SCAN+rVV10", "program": "our DFT code", "energy_above_hull_meV_per_atom": 219, "magnetic_order": "none"}, "notes_on_the_results": {"notes": ["The basins leave out 3% of the cell, where the density is under 0.001 electrons per bohr³.", "The remaining notes are on the crystal's structure and ground state.", "Its volume ends 8% smaller and its cell's b ends 10% shorter than in the measured structure from which it began. The calculation leaves out thermal and zero-point expansion."]}, "run_times": {"this_property": ["Our DFT code, r²SCAN+rVV10 single point with Bader charges (60 atoms, 80 k-points): 41 s on 16 vCPUs (Intel Xeon)."]}}